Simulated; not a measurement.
{"formula": "Cu3Mn3S8", "space_group": "R-3m", "property": "magnetocrystalline anisotropy and orbital moments", "method": {"name": "r²SCAN with spin–orbit coupling, in the projected form, by second variation, summed by tetrahedra, without the spins' canting", "program": "dft", "known_error": "On 20 ferromagnetic metals in our tests, given their measured structures and orders, it had the measured easy direction for 16 and the anisotropy constant within a factor of two for 10, but another order can reverse its sign. r²SCAN has no unique form for spins that can tilt. On 60 random magnets with small cells, in the DFT code but with smearing, older PAW data and coarser k-meshes, the spin–orbit part in its multicollinear form, which we trust less, differed from the projected form's by a median of 21%, and had the other sign for 6."}, "notes": ["The anisotropy is for 0 K, and includes the dipolar energy. We haven't tested the orbital moments against measurements.", "An element's sites are numbered as they come in the structure.", "The remaining notes are on the crystal's structure and ground state.", "Without a U, r²SCAN can turn an insulating sulfide or selenide with moments into a metal, as r²SCAN did GaV₄S₈ in our tests, though most such metals had no gap in HSE06 either.", "r²SCAN can give a metal moments that are too large, or that the real one lacks, and can choose the wrong order."], "structure": {"cell": {"a": 6.929, "c": 17.046}, "sites": [["Cu", "3a", 0, 0, 0], ["Cu", "6c", 0, 0, 0.3789], ["Mn", "9d", 0.5, 0, 0.5], ["S", "6c", 0, 0, 0.2442], ["S", "18h", 0.156, 0.844, 0.0879]], "relaxed_in": "r²SCAN", "starting_structure": "a calculated one from the Alexandria database"}, "values": {"anisotropy_constant_MJ_per_m3": -0.053, "anisotropy_energy_meV_per_magnetic_atom": -0.026, "easy_plane_at_right_angles_to": "c", "direction_is_clear_of_the_k_point_error": true, "field_that_turns_it_out_of_the_plane_T": 0.33, "spin_magnetisation_T": 0.4, "orbital_moments_μB": {"spins along c": {"Cu1": 0.029, "Cu2": 0.015, "Mn": 0.002}, "spins along a": {"Cu1": 0.03, "Cu2": 0.014, "Mn": 0.002}}}, "ground_state": {"method": "r²SCAN", "program": "dft", "energy_above_hull_meV_per_atom": 23, "magnetic_order": "ferrimagnetic"}, "notes_on_the_results": {"notes": ["Spin–orbit coupling is added to the collinear state by second variation. In r²SCAN the spin moments within atomic spheres are Cu1 −0.40, Cu2 −0.15, Mn 3.21, S1 −0.10, S2 −0.15 μB. The magnetic atoms are taken to be those of Mn.", "The spins lie in the plane at right angles to c. Along c they cost 0.0261 meV per magnetic atom more, so K = −0.053 MJ/m³, to within about 0.002 from the k-points and how they are summed.", "In meV per magnetic atom, the energy along a less that along c is made of +0.0125 from spin–orbit coupling in second variation with smearing, +0.0009 from removing the smearing and −0.0395 from the dipolar fields between the atoms (without a sample's shape). Half the change in each element's spin–orbit energy is Cu +0.0140, Mn −0.0021, S +0.0003. That splits what two elements cause together equally between them, and would add up to the first part if second order were exact.", "Orbital moments are means over a site's atoms, projected on orthogonalised (Löwdin) atomic orbitals, in second variation, and positive where parallel to the atom's spin.", "As a magnet it has no easy axis, and so no magnetic hardness.", "The dipolar part is summed over the spin density of the run without spin–orbit coupling. It leaves out each atom's field on itself, taking an atom to be all the points that lie nearest to it. With touching spheres as the atoms, it would be −0.0387 meV per magnetic atom, in place of −0.0395.", "In its projected form, r²SCAN sees the spin density only along the direction that is being tested, so a tilt of the spins away from that direction has no exchange field. Symmetry lets the spins cant when they lie along some of these directions. The projected form leaves out the energy of that canting, which can exceed the whole anisotropy, and reverse its sign.", "The finest k-mesh has 1,568 points. The directions' energies are summed on it by tetrahedra, which have no smearing but converge more slowly with the k-mesh. The density, the spin and orbital moments and the elements' shares have a Gaussian smearing of 0.1 eV. The PAW data and the cutoff, of 528 eV, are the defaults of the DFT code."]}, "run_times": {"this_property": ["r²SCAN single point (14 atoms, 196 k-points, spin-polarised): 20 s on 4 vCPUs (Intel Xeon).", "NumPy and SciPy, dipolar sum over the spin density: 8 s on 4 vCPUs (Intel Xeon).", "r²SCAN single point with force-theorem magnetic anisotropy, continued from the converged state (14 atoms, 196 k-points, 1,568-point k-mesh for the non-self-consistent bands, spin-polarised): 2.8 min on 4 vCPUs (Intel Xeon).", "Together these used 13 vCPU-minutes."]}}